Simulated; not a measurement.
{"formula": "Mn3Rh3Pt2", "space_group": "Cmmm", "property": "magnetic moments under pressure", "method": {"name": "r²SCAN, from cells of slightly less and more volume with the shape and atoms relaxed, at 0 K", "program": "dft", "known_error": "In our tests of r²SCAN on three strongly magnetic metals, the net moment's fall with pressure was within 12% of the measured one in two of them, but three times too small in YFe₂, and in 29 crystals whose d ln m/d ln V was 1 or more, another meta-GGA found no magnetic order in half, and typically differed by a factor of two in the rest."}, "notes": ["r²SCAN can give V, Cr or Mn moments that are too large, or that the real metal lacks, and may then make it far too soft. In one test, on ten metals in which a third or more of the atoms were of those elements and had at least 1 μB, three bulk moduli were 24 to 43% below the measured ones, and the rest within 18%.", "The values leave out spin–orbit coupling.", "The remaining notes are on the crystal's structure and ground state.", "A non-collinear magnetic order, of which none was calculated, may be lower.", "r²SCAN can give a metal moments that are too large, or that the real one lacks, and can choose the wrong order.", "r²SCAN's large moments on Mn made several metals' volumes over 5% too large in our tests."], "values": {"log_moment_slope_with_log_volume": 0.62, "hydrostatic_bulk_modulus_GPa": 193}, "structure": {"cell": {"a": 7.474, "b": 7.811, "c": 3.89}, "sites": [["Mn", "2a", 0, 0, 0], ["Mn", "4j", 0, 0.2584, 0.5], ["Rh", "2b", 0.5, 0, 0], ["Rh", "4h", 0.2432, 0, 0.5], ["Pt", "4e", 0.25, 0.25, 0]], "relaxed_in": "r²SCAN", "starting_structure": "a calculated one from the Open Quantum Materials Database"}, "ground_state": {"method": "r²SCAN", "program": "dft", "energy_above_hull_meV_per_atom": 49, "magnetic_order": "antiferromagnetic"}, "notes_on_the_results": {"notes": ["With 2% less and more volume (steps of 0.02 in ln V), and the shape and atoms relaxed, in the same magnetic order, the pressure changes by +4.05 and −3.67 GPa, which is a bulk modulus of 193 GPa. Each 1% of volume changes a by 0.29%, b by 0.35% and c by 0.36%.", "The integral of the spin density's size, which is 1.63 μB per atom, changes by −1.26% when squeezed and by +1.20% when stretched, so d ln m/d ln V is 0.62."]}, "run_times": {"this_property": ["r²SCAN relaxation in a fixed cell, 7 runs (16 atoms, 396 k-points, spin-polarised): from 64 s (1 step) to 1.9 min (3 steps) on 16 vCPUs (Intel Xeon), summing to 10 min."]}}